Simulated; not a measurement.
{"formula": "SrYAgTe3", "space_group": "P2_1/m", "property": "spin–orbit splittings at the band edges", "method": {"name": "r²SCAN with spin–orbit coupling", "program": "dft", "known_error": "In our tests on 11 semiconductors with no atom heavier than tellurium, r²SCAN's split-off energies were typically 5% under the measured ones (in Carrier and Wei, arXiv:cond-mat/0403409), while its gaps are usually too narrow, and its spin splittings have had only one test against measurement (Sakano et al., arXiv:1205.3005)."}, "notes": ["The bands, and so the gap, were made self-consistent with spin–orbit coupling, with no atom moved.", "The crystal has an inversion, which with time reversal keeps every level twofold, so no band's spins are split.", "Coordinates of k are in the reciprocal axes of the conventional cell.", "The remaining notes are on the crystal's structure and ground state.", "r²SCAN+rVV10 puts Cu's and Ag's filled d levels too high, so such a compound's gap is typically 0.6 to 1.1 eV too narrow, and can close.", "With spin–orbit coupling a gap in r²SCAN+rVV10 is usually too narrow, so it needn't be nearer the real one than the gap without."], "caution": "Some of these results are doubtful; see the notes after them.", "structure": {"cell": {"a": 8.887, "b": 4.399, "c": 9.931, "beta": 104.14}, "sites": [["Ag", "2e", 0.0811, 0.25, 0.082], ["Sr", "2e", 0.1962, 0.25, 0.751], ["Y", "2e", 0.6774, 0.25, 0.6661], ["Te", "2e", 0.0929, 0.25, 0.3694], ["Te", "2e", 0.5668, 0.25, 0.3434], ["Te", "2e", 0.7408, 0.25, 0.9816]], "relaxed_in": "r²SCAN+rVV10", "starting_structure": "a calculated one from the Open Quantum Materials Database"}, "values": {"r²SCAN_gap_without_the_coupling_eV": 0.89, "r²SCAN_gap_with_the_coupling_eV": 0.74, "valence_top_at": "Γ", "conduction_bottom_at": "zone-boundary point k = (0, 0, 0.5)", "valence_spin_splitting_meV": 0, "valence_spin_splitting_coefficient_α_eV_Å": 0, "conduction_spin_splitting_meV": 0, "conduction_spin_splitting_coefficient_α_eV_Å": 0}, "ground_state": {"method": "r²SCAN+rVV10", "program": "dft", "energy_above_hull_meV_per_atom": 0, "magnetic_order": "none"}, "notes_on_the_results": {"notes": ["Without the coupling, the valence edge at Γ has three levels within 484 meV. With it, the second pair of levels there lies 238 meV lower than the first, and the third 673 meV lower. The closest fit to one threefold level has a split-off energy of 413 meV. That doesn't count as a value, since levels so far apart may be unrelated, and fit by chance.", "Without the coupling, the conduction edge isn't a threefold level that lies clear of the other bands, so it gets no split-off energy.", "The remaining notes are on the crystal's structure and ground state.", "The crystal's relaxation moved far from the starting structure."]}, "run_times": {"this_property": ["r²SCAN single point, 2 runs (12 atoms): 21 s (24 k-points) and 40 s (100 k-points) on 4 vCPUs (Intel Xeon).", "r²SCAN single point with band energies (12 atoms, 72 k-points, bands at 92 k-points): 18 s on 16 vCPUs (AMD EPYC).", "r²SCAN single point with band energies (12 atoms, 72 k-points, bands at 11 k-points): 29 s on 4 vCPUs (Intel Xeon).", "r²SCAN+SOC single point with band energies (12 atoms, 36 k-points, with a search for the band edges over many further k-points): 23 s on 16 vCPUs (Intel Xeon).", "Together these used 17 vCPU-minutes."]}}